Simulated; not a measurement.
{"formula": "C36H24Cl4N2O8", "space_group": "P-1", "property": "electric field gradients and quadrupole couplings", "method": {"name": "r²SCAN+rVV10", "program": "dft", "known_error": "In our tests on 74 crystals, 83 quadrupole couplings of various elements lay typically 10% from the measured ones, and within 25% four times in five, though small ones can be far off."}, "notes": ["The gradients are for atoms at rest. Vzz is the tensor's principal value of largest size. A coupling is the size of eQVzz/h, for the isotope's tabulated quadrupole moment Q (Stone, IAEA, INDC(NDS)-0833, 2021). A site's number counts its element's sites in the structure's order.", "Our tests had no ²H, and no ¹⁴N in a molecule. Where water or a CH₃, NH₃ or NH₄ group turns, a measured coupling is an average, and can be far smaller.", "The remaining notes are on the crystal's structure and ground state.", "In a crystal of molecules, the gap in r²SCAN+rVV10 was typically 35 to 45% narrower than by G₀W₀ in our tests."], "caution": "Some of these results are doubtful; see the notes after them.", "values": {"sites": {"C1": {"Vzz_1e21_V_per_m2": 1.98, "asymmetry": 0.31}, "C2": {"Vzz_1e21_V_per_m2": 3.02, "asymmetry": 0.15}, "C3": {"Vzz_1e21_V_per_m2": 2.67, "asymmetry": 0.34}, "C4": {"Vzz_1e21_V_per_m2": 2.46, "asymmetry": 0.54}, "C5": {"Vzz_1e21_V_per_m2": -3.33, "asymmetry": 0.64}, "C6": {"Vzz_1e21_V_per_m2": 3.34, "asymmetry": 0.39}, "C7": {"Vzz_1e21_V_per_m2": 2.82, "asymmetry": 0.38}, "C8": {"Vzz_1e21_V_per_m2": 3.78, "asymmetry": 0.25}, "C9": {"Vzz_1e21_V_per_m2": 3.6, "asymmetry": 0.2}, "C10": {"Vzz_1e21_V_per_m2": 3.38, "asymmetry": 0.65}, "C11": {"Vzz_1e21_V_per_m2": 1.95, "asymmetry": 0.14}, "C12": {"Vzz_1e21_V_per_m2": -3.51, "asymmetry": 0.39}, "C13": {"Vzz_1e21_V_per_m2": 2.46, "asymmetry": 0.55}, "C14": {"Vzz_1e21_V_per_m2": 2.84, "asymmetry": 0.19}, "C15": {"Vzz_1e21_V_per_m2": 3.87, "asymmetry": 0.12}, "C16": {"Vzz_1e21_V_per_m2": -3.34, "asymmetry": 0.84}, "C17": {"Vzz_1e21_V_per_m2": -3.18, "asymmetry": 0.84}, "C18": {"Vzz_1e21_V_per_m2": 2.96, "asymmetry": 0.14}, "H1": {"Vzz_1e21_V_per_m2": 1.24, "asymmetry": 0.35, "isotope": "2H", "quadrupole_coupling_size_MHz": 0.086, "highest_NQR_line_MHz": 0.072}, "H2": {"Vzz_1e21_V_per_m2": 2.88, "asymmetry": 0.06, "isotope": "2H", "quadrupole_coupling_size_MHz": 0.199, "highest_NQR_line_MHz": 0.152}, "H3": {"Vzz_1e21_V_per_m2": 2.76, "asymmetry": 0.08, "isotope": "2H", "quadrupole_coupling_size_MHz": 0.19, "highest_NQR_line_MHz": 0.146}, "H4": {"Vzz_1e21_V_per_m2": 2.69, "asymmetry": 0.07, "isotope": "2H", "quadrupole_coupling_size_MHz": 0.186, "highest_NQR_line_MHz": 0.143}, "H5": {"Vzz_1e21_V_per_m2": 2.79, "asymmetry": 0.09, "isotope": "2H", "quadrupole_coupling_size_MHz": 0.193, "highest_NQR_line_MHz": 0.149}, "H6": {"Vzz_1e21_V_per_m2": 2.77, "asymmetry": 0.07, "isotope": "2H", "quadrupole_coupling_size_MHz": 0.192, "highest_NQR_line_MHz": 0.147}, "H7": {"Vzz_1e21_V_per_m2": 2.81, "asymmetry": 0.04, "isotope": "2H", "quadrupole_coupling_size_MHz": 0.194, "highest_NQR_line_MHz": 0.148}, "H8": {"Vzz_1e21_V_per_m2": 2.89, "asymmetry": 0.07, "isotope": "2H", "quadrupole_coupling_size_MHz": 0.199, "highest_NQR_line_MHz": 0.153}, "H9": {"Vzz_1e21_V_per_m2": 2.77, "asymmetry": 0.06, "isotope": "2H", "quadrupole_coupling_size_MHz": 0.192, "highest_NQR_line_MHz": 0.147}, "H10": {"Vzz_1e21_V_per_m2": 1.53, "asymmetry": 0.25, "isotope": "2H", "quadrupole_coupling_size_MHz": 0.105, "highest_NQR_line_MHz": 0.086}, "H11": {"Vzz_1e21_V_per_m2": 2.78, "asymmetry": 0.07, "isotope": "2H", "quadrupole_coupling_size_MHz": 0.192, "highest_NQR_line_MHz": 0.147}, "H12": {"Vzz_1e21_V_per_m2": 2.86, "asymmetry": 0.08, "isotope": "2H", "quadrupole_coupling_size_MHz": 0.198, "highest_NQR_line_MHz": 0.153}, "O1": {"Vzz_1e21_V_per_m2": 11.5, "asymmetry": 0.19, "isotope": "17O", "quadrupole_coupling_size_MHz": 7.11, "highest_NQR_line_MHz": 2.12}, "O2": {"Vzz_1e21_V_per_m2": -11.0, "asymmetry": 0.79, "isotope": "17O", "quadrupole_coupling_size_MHz": 6.83, "highest_NQR_line_MHz": 1.87}, "O3": {"Vzz_1e21_V_per_m2": -12.1, "asymmetry": 0.56, "isotope": "17O", "quadrupole_coupling_size_MHz": 7.49, "highest_NQR_line_MHz": 2.13}, "O4": {"Vzz_1e21_V_per_m2": -15.2, "asymmetry": 0.07, "isotope": "17O", "quadrupole_coupling_size_MHz": 9.41, "highest_NQR_line_MHz": 2.82}, "N": {"Vzz_1e21_V_per_m2": 2.53, "asymmetry": 0.75, "isotope": "14N", "quadrupole_coupling_size_MHz": 1.25, "highest_NQR_line_MHz": 1.17}, "Cl1": {"Vzz_1e21_V_per_m2": 35.1, "asymmetry": 0.14, "Vzz_axis": "towards a neighbouring C", "isotope": "35Cl", "quadrupole_coupling_size_MHz": 69.3, "highest_NQR_line_MHz": 34.8}, "Cl2": {"Vzz_1e21_V_per_m2": 35.1, "asymmetry": 0.17, "Vzz_axis": "towards a neighbouring C", "isotope": "35Cl", "quadrupole_coupling_size_MHz": 69.4, "highest_NQR_line_MHz": 34.8}}}, "structure": {"cell": {"a": 7.208, "b": 9.359, "c": 12.421, "alpha": 69.21, "beta": 80.43, "gamma": 80.61}, "sites": [["C", "2i", -0.0004, 0.4397, 0.2761], ["C", "2i", 0.027, 0.5506, 0.1653], ["C", "2i", 0.0823, 0.9652, 0.8992], ["C", "2i", 0.089, 0.9365, 0.1034], ["C", "2i", 0.0976, 0.2924, 0.2902], ["C", "2i", 0.1136, 0.5245, 0.6271], ["C", "2i", 0.142, 0.5185, 0.0741], ["C", "2i", 0.1656, 0.9062, 0.002], ["C", "2i", 0.1881, 0.9123, 0.8017], ["C", "2i", 0.2028, 0.8537, 0.2048], ["C", "2i", 0.2093, 0.2552, 0.1996], ["C", "2i", 0.2298, 0.3693, 0.0918], ["C", "2i", 0.2391, 0.3985, 0.6339], ["C", "2i", 0.3353, 0.4657, 0.4194], ["C", "2i", 0.3475, 0.3665, 0.5342], ["C", "2i", 0.4287, 0.8045, 0.5423], ["C", "2i", 0.4381, 0.4249, 0.3293], ["C", "2i", 0.4738, 0.2311, 0.5514], ["H", "2i", 0.0155, 0.0997, 0.6897], ["H", "2i", 0.0415, 0.3335, 0.8487], ["H", "2i", 0.0944, 0.6096, 0.5423], ["H", "2i", 0.166, 0.607, -0.0097], ["H", "2i", 0.2672, 0.3137, 0.7175], ["H", "2i", 0.2482, 0.5754, 0.3988], ["H", "2i", 0.2969, 0.8314, 0.0036], ["H", "2i", 0.2831, 0.1408, 0.2136], ["H", "2i", 0.3329, 0.9082, 0.5359], ["H", "2i", 0.3784, 0.7417, 0.7229], ["H", "2i", 0.4335, 0.4972, 0.2395], ["H", "2i", 0.4935, 0.1543, 0.6384], ["O", "2i", 0.1205, 0.8371, 0.3103], ["O", "2i", 0.178, 0.9981, 0.6973], ["O", "2i", 0.2866, 0.7843, 0.8307], ["O", "2i", 0.3663, 0.7985, 0.1884], ["N", "2i", 0.4504, 0.7093, 0.6506], ["Cl", "2i", 0.0885, 0.1515, 0.4254], ["Cl", "2i", 0.3674, 0.3229, 0.9787]], "relaxed_in": "r²SCAN+rVV10", "starting_structure": "a measured one from the Crystallography Open Database"}, "ground_state": {"method": "r²SCAN+rVV10", "program": "dft", "energy_above_hull_meV_per_atom": 258, "magnetic_order": "none"}, "notes_on_the_results": {"notes": ["By Löwdin's projections, Cl1's p orbital along the axis of Vzz holds 1.27 electrons, and the two across it 1.93 each on average; Cl2's p orbital along the axis of Vzz holds 1.25 electrons, and the two across it 1.92 each on average. These counts move charge from anions to cations, so they compare only between sites with like neighbours, and to about 0.03 electron. In our tests such counts followed large changes of a gradient, but not always those of about 10%.", "Where the asymmetry is near 1, Vzz's sign and axis say little.", "The remaining notes are on the crystal's structure and ground state.", "Its volume ends 6% smaller than in the measured structure from which it began. The calculation leaves out thermal and zero-point expansion."]}, "run_times": {"this_property": ["r²SCAN+rVV10 single point with electric field gradients (74 atoms, 60 k-points): 52 s on 16 vCPUs (Intel Xeon).", "r²SCAN+rVV10 single point (74 atoms, 60 k-points): 74 s on 16 vCPUs (Intel Xeon).", "Together these used 34 vCPU-minutes."]}}